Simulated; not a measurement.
{"formula": "ZrTaNi2", "space_group": "Amm2", "property": "plasma frequency and Fermi velocity", "method": {"name": "r²SCAN", "program": "The DFT code and BoltzTraP2 26.3.1", "known_error": "In our tests on 28 metals, its plasma frequencies missed the measured ones by 13% in the median and were mostly too high, most of all in the magnets Fe and FeSn, at 1.7 and 2.6 times the measured."}, "notes": ["BoltzTraP2 interpolated the bands from 888 irreducible k-points. The sums over the Fermi surface are at 300 K, without spin–orbit coupling. The plasma frequency is Drude's, unscreened. All electrons are taken to have one mean free path λ, which isn't calculated. Correlations that make electrons heavier are left out."], "values": {"plasma_frequency_eV": 3.16, "rms_fermi_velocity_1e5_m_per_s": 2.75, "resistivity_times_mean_free_path_1e-16_ohm_m2": 14.9, "lowest_plasma_frequency_eV": 2.68, "highest_plasma_frequency_eV": 3.68, "resistivity_times_mean_free_path_along_best_axis_1e-16_ohm_m2": 11.9, "resistivity_times_mean_free_path_along_worst_axis_1e-16_ohm_m2": 18.7}, "structure": {"cell": {"a": 3.978, "b": 3.179, "c": 9.732}, "sites": [["Zr", "2a", 0, 0, 0], ["Ta", "2b", 0.5, 0, 0.2825], ["Ni", "2a", 0, 0, 0.7283], ["Ni", "2b", 0.5, 0, 0.5673]], "relaxed_in": "r²SCAN", "starting_structure": "a calculated one from the Alexandria database"}, "ground_state": {"method": "r²SCAN", "program": "dft", "energy_above_hull_meV_per_atom": 89, "magnetic_order": "none"}, "notes_on_the_results": {"notes": ["The plasma frequency is 3.68 eV along b, 3.02 along c and 2.68 along a, with a root mean square of 3.16. On their own k-mesh, these sums have 0.78 states per eV and atom at the Fermi level.", "The resistivity times λ is 11.9 × 10⁻¹⁶ Ω m² along b, 15.7 along c and 18.7 along a, with a harmonic mean of 14.9.", "The remaining notes are on the crystal's structure and ground state.", "The crystal's relaxation began in space group Pm with 4 atoms in the primitive cell, and ended within 0.03 Å of the higher symmetry of space group Amm2."]}, "run_times": {"this_property": ["r²SCAN single point with band energies, 2 runs (4 atoms, 672 k-points): 12 s (bands at 342 k-points) and 29 s (bands at 320 k-points) on 4 vCPUs (AMD EPYC).", "r²SCAN single point with band energies (4 atoms, 672 k-points, bands at 888 k-points): 11 s on 16 vCPUs (AMD EPYC).", "BoltzTraP2, band interpolation and Boltzmann transport, 2 runs (4 atoms, 5 bands): 3 s (342 irreducible k-points) and 5 s (888 irreducible k-points) on 4 vCPUs (Intel Xeon).", "Together these used 6.2 vCPU-minutes."]}}